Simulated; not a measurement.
{"formula": "K2Zn(SeO4)2·6H2O", "space_group": "P2_1/c", "property": "a calculation that gave no result", "of": {"calculation": "Bader's analysis"}, "method": {"name": "Bader's analysis, for the crystal as relaxed in r²SCAN", "program": "dft"}, "notes": ["The remaining notes are on the crystal's structure and ground state.", "The gap in r²SCAN is typically 20 to 30% too narrow, by our tests."], "structure": {"cell": {"a": 6.276, "b": 12.31, "c": 9.136, "beta": 103.8}, "sites": [["K", "4e", 0.3403, 0.1619, 0.639], ["Zn", "2a", 0, 0, 0], ["H", "4e", 0.0048, 0.1885, 0.8594], ["H", "4e", 0.0732, 0.5991, 0.7646], ["H", "4e", 0.0982, 0.1229, 0.2516], ["H", "4e", 0.3173, 0.0834, 0.2133], ["H", "4e", 0.3333, 0.6396, 0.5278], ["H", "4e", 0.3344, 0.5558, 0.3978], ["Se", "4e", 0.2766, 0.6334, 0.0856], ["O", "4e", 0.0329, 0.6742, 0.104], ["O", "4e", 0.0358, 0.1141, 0.8309], ["O", "4e", 0.1694, 0.111, 0.1685], ["O", "4e", 0.2544, 0.5683, 0.926], ["O", "4e", 0.2937, 0.5646, 0.4946], ["O", "4e", 0.3913, 0.5517, 0.2254], ["O", "4e", 0.4397, 0.7394, 0.0907]], "relaxed_in": "r²SCAN", "starting_structure": "a calculated one from the Materials Project"}, "ground_state": {"method": "r²SCAN", "program": "dft", "energy_above_hull_meV_per_atom": 0, "magnetic_order": "none"}, "notes_on_the_results": {"notes": ["The DFT code has no result, since this run didn't finish."]}, "run_times": {"this_calculation": ["r²SCAN single point with Bader charges, stopped by an error, 3 runs (62 atoms, 63 k-points): 16 to 17 min each on 16 vCPUs (Intel Xeon), summing to 49 min."]}}